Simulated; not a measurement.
{"formula": "Sc2Au4ZnAl", "space_group": "R-3m", "property": "optical response and colour of a metal", "method": {"name": "r²SCAN", "program": "dft", "known_error": "In our tests on 21 metals, its reflectance near 633 nm missed the measured one by 4 percentage points in the median, but by 19 to 28 in copper, TiN and AuAl₂, and in an earlier test by 38 in VN."}, "notes": ["The spectrum is that of independent particles, without local fields or spin–orbit coupling. The free electrons' damping isn't calculated, but taken as 0.1 eV. The transitions between bands are smeared by 0.1 eV, and their lifetimes, which would smooth peaks and dips, are left out.", "A reflectance is a flat surface's at normal incidence, and the colour is that of its mirror reflection in daylight. They and ε are means over polarisations. The film is free-standing and has that mean ε, and the sunlight is AM1.5G. The sphere is far smaller than the wavelength, and a value for a range is a mean over photon energy. The dip is the lowest clear local minimum from 390 to 750 nm, and its place is only rough.", "r²SCAN puts the filled d bands of Au too high, so any transitions from them begin too low, in a true metal by some tenths of an eV.", "The lowest plasmon is taken as the first energy at which ε₁ rises through zero with an ε₂ under 2, or under 5 if that zero is sharp. The strongest peak of energy loss can lie far higher. Over 8 eV ε₁ often grazes zero, so the plasmon can be many eV wide, and another zero could have counted. Its energy hasn't been tested against measurement."], "structure": {"cell": {"a": 4.621, "c": 22.685}, "sites": [["Sc", "6c", 0, 0, 0.2522], ["Au", "6c", 0, 0, 0.1276], ["Au", "6c", 0, 0, 0.3776], ["Zn", "3a", 0, 0, 0], ["Al", "3b", 0, 0, 0.5]], "relaxed_in": "r²SCAN", "starting_structure": "a calculated one from the Alexandria database"}, "values": {"unscreened_plasma_energy_of_free_electrons_eV": 5.57, "least_unscreened_plasma_energy_over_polarisations_eV": 5.49, "polarisation_of_plasmon_and_onset": "none, as they are those of the mean ε", "lowest_plasmon_eV": 12.67, "interband_onset_eV": null, "reflectance_percent": {"450 nm": 37, "550 nm": 54, "633 nm": 67, "650 nm": 70}, "permittivity_at_633_nm": {"ε1": -8.7, "ε2": 8.2}, "dip_in_reflectance": {"wavelength_nm": 460, "reflectance_percent": 37}, "interband_ε2": {"0.5 eV": 71, "0.75 eV": 46, "1 eV": 36, "1.25 eV": 23, "1.5 eV": 15, "2 eV": 7.8, "3 eV": 10, "5 eV": 9.1}, "plasmonic_quality_−ε1/ε2_at_633_nm": 1.1, "colour_CIELAB": {"L*": 79, "a*": 5, "b*": 17, "C*": 17}, "sunlight_absorbed_by_an_opaque_piece_percent": 31, "daylight_through_a_10_nm_film_percent": 44, "width_of_hyperbolic_range_eV": 0.0, "absorption_of_a_small_sphere_in_water_um2_per_um3": {"400 to 700 nm": 26, "700 to 1350 nm": 3.4}, "mean_interband_ε2_from_800_to_2500_nm": 34}, "ground_state": {"method": "r²SCAN", "program": "dft", "energy_above_hull_meV_per_atom": 30, "magnetic_order": "none"}, "notes_on_the_results": {"notes": ["The free electrons' plasma energy is 5.57 eV (5.5 across c and 5.7 along c). The mean ε₁ first rises through zero at 2.65 eV, but with an ε₂ of 7.8 that is too damped to count as a plasmon. The lowest zero that is sharp, or has little loss, is the plasmon at 12.67 eV.", "Up to 8 eV, the mean ε₂ of the transitions between bands has a local peak of 9.9 at 3.1 eV. It is already over 1 at 0.3 eV, the lowest energy that is looked at, so no onset is given. A clear window, in which it stays under 1 just above the plasmon, is looked for only where the plasmon lies under 5 eV.", "Between 0.5 and 5 eV, a small sphere of it in water absorbs with its most prominent peak at 2.50 eV, where its cross-section for each volume is 34 μm² per μm³ and ε is −2.0 + 7.6i for the polarisation that absorbs most. By 5 eV that cross-section has risen further, to 50. The sphere's plasmon needs ε₁ near −3.5 and a small ε₂.", "From 3.00 eV to 3.21 eV, ε₁ is negative for one polarisation and positive for another, and that is the widest of several such stretches. But to count as hyperbolic it has to be larger in size than ε₂ in both, and no such range is 0.05 eV wide. Within that stretch it comes nearest at 3.08 eV, where ε is 0.29 + 10i across c and −0.21 + 10i along c."]}, "run_times": {"this_property": ["r²SCAN single point with independent-particle optics (8 atoms, 500 k-points, 52 empty bands, k·p interpolation between the k-points): 26 min on 4 vCPUs (AMD EPYC)."]}}